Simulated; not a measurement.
{"material": "amorphous Si₈₁Al₁₂B₇ oxide", "family": "silicate glasses and oxynitrides", "design": {"base": "Si", "second": "Al", "second_percent": 12, "third": "B", "third_percent": 7, "fourth": null, "fourth_percent": 0, "nitrogen": 0}, "nominal_atomic_percent": {"Al": 4.13, "B": 2.41, "O": 65.58, "Si": 27.88}, "method": "One cell of this glass, which learned potentials quenched from the melt and DFT then relaxed. One cell's values scatter about the glass's. Springs kept the hot anions from pairing. So fast a quench leaves more disorder than a real glass has, and the composition may really crystallise or unmix. VASP then calculated the cells in r²SCAN+rVV10 at one k-point, without spin. A cell counts as relaxed if no force is over 0.15 eV/Å. A learned potential proposes how the ions follow a strain or a field, and directions in which it slides are pinned. That can leave one cell's modulus a fifth too high. The moduli are Voigt's averages, an upper bound. Neighbours are counted within 1.32 times the cation's usual distance to its three nearest anions, and their means are over the cations. The mean bond length averages each kind of bond's median. The formation energy is from the elements' crystals and molecules, whose runs had their own cutoff and k-meshes, with no correction. The electrons' responses are plain r²SCAN's. The spectrum is of independent electrons on a finer mesh, with the empty bands raised by HSE06's shift. Tauc's line is fitted where α is 30,000 to 200,000 per cm, and no gap is given where it ends well below the cells' lowest transitions. The index is at 633 nm, from ε∞ in a finite field, with that spectrum's dispersion.", "check_against_measurements": {"summary": "Against measurements on dense films and bulk glasses of oxides and oxynitrides, this method's mean error, and its root-mean-square error in a change, were: density 1% low and 5% (45 cases); Young's modulus 18% low and 21% (29 cases); index 1% high and 3% (34 cases); dielectric constant κ 3% low and 37% (76 cases); Tauc gap 13% low and 23% (31 cases, and 1 with no value). Over amorphous materials of all sorts, they were 1% high and 2% for 50 bond lengths, and 1% high and 13% for 53 coordination numbers. No formation energy or thermal conductivity was compared.", "properties": {"density": {"bar": "met", "least_change_taken_as_resolved": "12%"}, "Young's modulus": {"bar": "missed, with an error in a change of 21% (23% among films), against a bar of 11% and 64% for predicting no change", "least_change_taken_as_resolved": "26%"}, "refractive index": {"bar": "missed, with an error in a change of 4.1% among films, against a bar of 3.5% and 19% for predicting no change", "least_change_taken_as_resolved": "7%"}, "dielectric constant κ": {"bar": "missed, with an error in a change of 37% (45% among films), against a bar of 15% and 90% for predicting no change", "least_change_taken_as_resolved": "57%"}, "Tauc gap": {"bar": "missed, with an error in a change of 23%, against a bar of 9% and 39% for predicting no change", "least_change_taken_as_resolved": "26%"}, "mean bond length": {"bar": "missed, with an error in a change of 2.7% among films, against a bar of 2% and 22% for predicting no change", "least_change_taken_as_resolved": "4%"}, "mean coordination number": {"bar": "missed, with an error in a change of 13% (15% among films), against a bar of 10% and 69% for predicting no change", "least_change_taken_as_resolved": "17%"}}}, "atoms_in_the_cell": {"Al": 3, "B": 3, "O": 65, "Si": 28}, "density_g_per_cm3": 2.383, "youngs_modulus_gpa": 65.631, "mean_coordination": 3.941, "mean_bond_length_angstrom": 1.614, "formation_energy_ev_per_atom": -2.929, "bulk_modulus_gpa": 36.013, "shear_modulus_gpa": 27.431, "failures": [], "structure_from_the_learned_potential": {"cubic_cell_side_angstrom": 11.081, "positions_angstrom": {"Al": [[6.477, 10.954, 8.217], [4.781, 1.423, 1.73], [7.437, 2.703, 1.473]], "B": [[4.137, 9.426, 7.416], [8.879, 4.291, 3.172], [3.38, 0.605, 7.16]], "O": [[5.743, 11.038, 1.072], [3.074, 5.747, 2.933], [7.838, 10.58, 10.331], [0.581, 1.338, 8.505], [9.594, 3.607, 4.12], [8.572, 8.133, 9.814], [10.418, 3.771, 9.206], [10.294, 1.437, 5.409], [3.288, 3.576, 4.44], [5.061, 9.365, 2.99], [1.749, 5.703, 0.587], [4.722, 3.331, 9.428], [1.269, 0.692, 3.921], [5.23, 9.77, 8.096], [6.492, 5.83, 1.533], [7.188, 2.228, 10.895], [8.202, 2.898, 6.225], [5.893, 8.336, 0.701], [9.942, 0.05, 3.18], [6.477, 6.533, 10.001], [8.658, 3.778, 1.952], [8.801, 8.444, 5.637], [6.37, 1.418, 7.463], [10.224, 8.382, 3.352], [1.645, 10.697, 10.262], [1.969, 6.459, 7.266], [5.88, 2.597, 2.187], [8.324, 7.515, 1.781], [3.578, 0.674, 2.668], [3.937, 8.139, 7.025], [3.824, 6.021, 5.471], [6.602, 7.409, 3.683], [1.65, 3.092, 10.253], [8.0, 1.447, 4.079], [3.594, 1.155, 8.421], [6.3, 4.086, 7.517], [5.597, 2.748, 5.393], [7.544, 9.969, 3.324], [10.679, 1.408, 10.636], [10.953, 9.967, 5.306], [4.368, 5.811, 8.162], [1.499, 10.27, 1.77], [5.764, 0.641, 9.79], [1.495, 8.231, 10.964], [4.237, 6.271, 0.498], [8.345, 5.502, 3.537], [1.355, 5.253, 5.003], [8.723, 5.737, 8.865], [10.284, 10.108, 9.422], [0.115, 7.422, 5.614], [3.181, 10.347, 7.036], [7.244, 7.531, 7.579], [3.388, 1.333, 6.005], [7.826, 10.107, 7.508], [9.704, 9.399, 0.796], [10.738, 5.378, 7.194], [3.721, 3.643, 7.028], [3.642, 9.556, 0.595], [1.597, 1.835, 1.516], [3.806, 1.667, 0.043], [0.094, 6.284, 9.712], [6.318, 9.151, 5.522], [7.998, 0.845, 1.552], [3.311, 3.829, 1.188], [10.735, 6.993, 1.186]], "Si": [[10.264, 8.542, 4.972], [2.886, 5.158, 4.446], [0.243, 2.537, 9.616], [9.094, 9.534, 10.365], [7.715, 6.99, 9.033], [8.351, 0.253, 3.031], [10.909, 0.263, 4.483], [9.041, 2.358, 4.975], [2.046, 9.66, 0.366], [3.138, 5.432, 1.343], [5.786, 6.732, 0.368], [4.535, 1.725, 9.579], [10.273, 5.325, 8.745], [7.446, 6.506, 2.659], [6.657, 2.749, 6.645], [9.793, 8.125, 1.826], [3.999, 2.794, 5.668], [7.542, 8.82, 6.603], [6.998, 0.642, 0.035], [4.795, 4.258, 8.078], [2.484, 2.66, 0.469], [6.37, 8.987, 3.917], [0.738, 6.805, 0.02], [0.754, 6.107, 6.257], [3.555, 6.611, 6.982], [1.989, 0.579, 2.499], [5.043, 9.527, 1.373], [0.254, 0.212, 9.676]]}}, "structure_relaxed_by_dft": {"cubic_cell_side_angstrom": 11.056, "positions_angstrom": {"Al": [[6.511, 10.931, 8.25], [4.772, 1.425, 1.729], [7.439, 2.731, 1.435]], "B": [[4.158, 9.4, 7.424], [8.889, 4.306, 3.15], [3.368, 0.586, 7.155]], "O": [[5.741, 11.015, 1.073], [3.1, 5.744, 2.936], [7.812, 10.573, 10.26], [0.587, 1.324, 8.463], [9.603, 3.622, 4.103], [8.524, 8.108, 9.786], [10.377, 3.743, 9.183], [10.275, 1.447, 5.413], [3.308, 3.555, 4.427], [5.025, 9.339, 2.969], [1.72, 5.682, 0.626], [4.683, 3.321, 9.436], [1.27, 0.667, 3.936], [5.24, 9.777, 8.113], [6.469, 5.818, 1.539], [7.222, 2.245, 10.835], [8.205, 2.936, 6.218], [5.877, 8.31, 0.676], [9.913, 0.057, 3.184], [6.457, 6.481, 9.97], [8.668, 3.787, 1.928], [8.744, 8.417, 5.589], [6.418, 1.416, 7.483], [10.198, 8.38, 3.327], [1.637, 10.664, 10.23], [1.97, 6.488, 7.23], [5.884, 2.605, 2.144], [8.265, 7.546, 1.781], [3.573, 0.683, 2.672], [3.999, 8.112, 7.024], [3.851, 5.991, 5.475], [6.574, 7.406, 3.697], [1.633, 3.069, 10.235], [7.989, 1.486, 4.064], [3.569, 1.154, 8.41], [6.285, 4.082, 7.535], [5.61, 2.728, 5.408], [7.498, 9.979, 3.317], [10.637, 1.376, 10.596], [10.902, 9.937, 5.315], [4.332, 5.79, 8.178], [1.504, 10.228, 1.772], [5.746, 0.659, 9.792], [1.485, 8.198, 10.945], [4.215, 6.244, 0.482], [8.348, 5.518, 3.517], [1.381, 5.236, 4.992], [8.705, 5.72, 8.822], [10.259, 10.059, 9.358], [0.082, 7.382, 5.583], [3.174, 10.298, 7.046], [7.2, 7.505, 7.549], [3.392, 1.308, 5.992], [7.832, 10.073, 7.496], [9.67, 9.401, 0.77], [10.741, 5.335, 7.173], [3.718, 3.623, 7.018], [3.642, 9.547, 0.558], [1.564, 1.815, 1.528], [3.779, 1.646, 0.064], [0.1, 6.249, 9.682], [6.275, 9.165, 5.518], [7.988, 0.856, 1.533], [3.291, 3.806, 1.199], [10.66, 6.978, 1.155]], "Si": [[10.219, 8.514, 4.95], [2.913, 5.139, 4.441], [0.234, 2.512, 9.583], [9.063, 9.513, 10.31], [7.682, 6.959, 8.998], [8.323, 0.279, 3.024], [10.879, 0.261, 4.492], [9.038, 2.386, 4.966], [2.042, 9.629, 0.357], [3.127, 5.412, 1.349], [5.765, 6.704, 0.358], [4.501, 1.712, 9.576], [10.251, 5.294, 8.714], [7.415, 6.512, 2.663], [6.67, 2.751, 6.662], [9.747, 8.128, 1.806], [4.006, 2.769, 5.661], [7.505, 8.801, 6.581], [6.994, 0.662, 0.029], [4.773, 4.244, 8.086], [2.456, 2.641, 0.484], [6.33, 8.989, 3.911], [0.721, 6.775, 0.022], [0.76, 6.092, 6.233], [3.565, 6.601, 6.976], [1.983, 0.563, 2.509], [5.034, 9.507, 1.349], [0.249, 0.19, 9.627]]}}, "run_times": ["melt and quench on the learned potential PET-MAD-S 1.6 (with VASP's single points, to correct its pressure), 6 runs (99 to 101 atoms): 3,811 to 6,598 s each on 4 vCPUs (AMD EPYC, Intel Xeon).", "r²SCAN+rVV10 relaxation in VASP, 6 runs (99 to 101 atoms): 243 to 999 s each on 16 vCPUs (AMD EPYC, Intel Xeon).", "r²SCAN response to a field in VASP, 4 runs (99 to 101 atoms): 670 to 1,862 s each on 16 vCPUs (AMD EPYC, Intel Xeon).", "r²SCAN response to a field in VASP (again, by damped steps, as the Born charges had missed their sum rule), 4 runs (99 to 101 atoms): 1,268 to 2,323 s each on 16 vCPUs (AMD EPYC, Intel Xeon).", "r²SCAN+rVV10 force constants in VASP, 4 runs (99 to 101 atoms): 435 to 704 s each on 16 vCPUs (AMD EPYC, Intel Xeon).", "r²SCAN+rVV10 elastic constants in VASP, 6 runs (99 to 101 atoms): 517 to 1,344 s each on 16 vCPUs (AMD EPYC, Intel Xeon).", "HSE06 levels in VASP, 4 runs (99 to 101 atoms): 112 to 193 s each on 16 vCPUs (AMD EPYC, Intel Xeon).", "r²SCAN optical spectrum in VASP, 4 runs (99 to 101 atoms): 332 to 745 s each on 16 vCPUs (AMD EPYC, Intel Xeon)."]}